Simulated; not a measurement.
{"formula": "SrAgScS3", "space_group": "P2_1/m", "property": "phonon spectrum", "method": {"name": "harmonic phonons by finite displacements in r²SCAN", "program": "The DFT code for the forces and phonopy 4.13 for the interpolation, with our own scripts for the force constants and sums", "known_error": "In our tests of r²SCAN on insulators without moments, the highest optical frequency at Γ, without any longitudinal shift, was typically 1.3% from the measured one (91 crystals) and the entropy at 298 K 1.2% (62), with nine in ten within about 6 and 4%, but one soft polar mode was 30% too low."}, "notes": ["The force constants are from frozen waves at 8 distinct wavevectors, on a superlattice that is at least 7 Å across.", "The LO–TO splitting is from Born charges and ε∞ found by perturbation theory with r²SCAN.", "The optical frequencies at Γ are without the shift of the longitudinal modes.", "On a superlattice under 10 Å across the displacements may be off by 5% or more, since it has few of the long waves on which they rest.", "The sums over the modes are given whether or not the crystal survives to each temperature, and leave out anharmonicity and thermal expansion.", "An instability between the calculated wavevectors could be missed, as could a weak one to a uniform strain.", "The Debye temperature is that of a Debye spectrum with the same mean frequency, and can lie far from the usual one, which rests on the sound waves.", "The dispersion's lines are in the reciprocal axes of the conventional cell, and run from Γ up to the wave that doubles the primitive cell. A point with * is interpolated, which is least sure for the lowest branches, and can make a real mode imaginary. At ζ = 0 the longitudinal modes have their shift for that direction. On a superlattice under 10 Å across, a low mode with * can be off by half or more, as one was in our test of HfVGe.", "Wavevectors q are in the reciprocal axes of the conventional cell.", "The remaining notes are on the crystal's structure and ground state.", "r²SCAN puts Cu's and Ag's filled d levels too high, so such a compound's gap is typically 0.6 to 1.1 eV too narrow, and can close."], "values": {"has_imaginary_modes": false, "highest_frequency_cm-1": 346, "optical_frequencies_at_gamma_cm-1": [50, 56, 67, 69, 83, 95, 105, 109, 115, 116, 128, 131, 155, 159, 168, 173, 177, 187, 193, 215, 216, 226, 235, 238, 244, 250, 253, 267, 274, 294, 298, 302, 306], "highest_longitudinal_frequency_at_gamma_cm-1": 346, "frequencies_at_zone_boundary_cm-1": {"q = (0, 1/2, 0)": [25, 25, 62, 62, 74, 74, 105, 105, 117, 117, 131, 131, 146, 146, 162, 162, 177, 177, 195, 195, 206, 206, 218, 218, 240, 240, 253, 253, 259, 259, 281, 281, 291, 291, 296, 296], "q = (1/2, 0, 1/2)": [26, 46, 53, 57, 73, 76, 81, 81, 101, 101, 109, 123, 123, 126, 134, 149, 154, 171, 175, 175, 185, 193, 217, 219, 228, 236, 240, 241, 242, 248, 271, 282, 300, 306, 315, 342], "q = (0, 1/2, 1/2)": [26, 26, 67, 67, 71, 71, 103, 103, 117, 117, 128, 128, 151, 151, 161, 161, 170, 170, 198, 198, 205, 205, 217, 217, 236, 236, 253, 253, 266, 266, 279, 279, 291, 291, 299, 299], "q = (1/2, 1/2, 1/2)": [29, 29, 67, 67, 71, 71, 107, 107, 118, 118, 130, 130, 154, 154, 164, 164, 176, 176, 197, 197, 203, 203, 217, 217, 236, 236, 253, 253, 264, 264, 281, 281, 286, 286, 296, 296], "q = (1/2, 1/2, 0)": [30, 30, 64, 64, 73, 73, 108, 108, 115, 115, 141, 141, 147, 147, 161, 161, 170, 170, 201, 201, 203, 203, 216, 216, 238, 238, 250, 250, 266, 266, 280, 280, 286, 286, 295, 295], "q = (0, 0, 1/2)": [36, 41, 45, 54, 61, 65, 74, 83, 95, 102, 106, 111, 124, 128, 133, 154, 155, 169, 176, 178, 193, 199, 214, 225, 227, 239, 239, 241, 256, 263, 269, 279, 298, 303, 307, 340], "q = (1/2, 0, 0)": [44, 47, 48, 55, 71, 73, 81, 84, 92, 102, 113, 119, 120, 124, 133, 147, 151, 171, 176, 181, 187, 203, 216, 227, 235, 236, 239, 240, 251, 254, 271, 272, 294, 305, 318, 337]}, "dispersion_cm-1": {"(ζ, 0, 0)": {"ζ = 0": [0, 0, 0, 50, 56, 67, 69, 83, 97, 105, 109, 116, 122, 128, 131, 159, 167, 168, 177, 187, 193, 194, 215, 226, 233, 235, 238, 244, 250, 265, 267, 274, 294, 302, 306, 334], "ζ = 1/4*": [28, 33, 36, 54, 60, 68, 80, 84, 90, 107, 107, 115, 123, 127, 131, 153, 160, 169, 176, 185, 190, 201, 216, 226, 233, 236, 238, 243, 247, 260, 269, 275, 296, 300, 314, 336], "ζ = 1/2": [44, 47, 48, 55, 71, 73, 81, 84, 92, 102, 113, 119, 120, 124, 133, 147, 151, 171, 176, 181, 187, 203, 216, 227, 235, 236, 239, 240, 251, 254, 271, 272, 294, 305, 318, 337]}, "(0, ζ, 0)": {"ζ = 0": [0, 0, 0, 50, 56, 67, 69, 83, 95, 105, 109, 115, 117, 128, 131, 155, 159, 173, 177, 187, 193, 193, 216, 219, 235, 238, 244, 250, 253, 267, 274, 294, 299, 302, 306, 326], "ζ = 1/4*": [38, 40, 52, 63, 64, 73, 92, 101, 103, 113, 119, 121, 132, 150, 153, 160, 168, 179, 179, 190, 201, 203, 214, 228, 232, 242, 250, 253, 258, 265, 271, 275, 283, 294, 299, 323], "ζ = 1/2": [25, 25, 62, 62, 74, 74, 105, 105, 117, 117, 131, 131, 146, 146, 162, 162, 177, 177, 195, 195, 206, 206, 218, 218, 240, 240, 253, 253, 259, 259, 281, 281, 291, 291, 296, 296]}, "(0, 0, ζ)": {"ζ = 0": [0, 0, 0, 50, 56, 67, 69, 83, 95, 105, 109, 116, 128, 128, 131, 155, 159, 168, 177, 187, 193, 193, 215, 226, 235, 238, 244, 250, 250, 255, 273, 274, 294, 299, 306, 346], "ζ = 1/4*": [24, 27, 46, 47, 59, 63, 68, 83, 98, 100, 105, 120, 124, 130, 131, 154, 157, 168, 177, 184, 192, 197, 215, 226, 231, 236, 242, 243, 255, 262, 269, 278, 295, 301, 307, 343], "ζ = 1/2": [36, 41, 45, 54, 61, 65, 74, 83, 95, 102, 106, 111, 124, 128, 133, 154, 155, 169, 176, 178, 193, 199, 214, 225, 227, 239, 239, 241, 256, 263, 269, 279, 298, 303, 307, 340]}}, "density_of_states": {"bin_width_cm-1": 20, "percent_of_modes": [0, 4, 4, 9, 3, 9, 7, 7, 7, 7, 7, 8, 9, 7, 8, 4, 1, 0]}, "mean_frequency_cm-1": 177, "mean_frequency_by_element_cm-1": {"Ag": 95, "Sr": 104, "Sc": 196, "S": 222}, "debye_temperature_of_the_mean_frequency_K": 339, "widest_gap_cm-1": 0, "zero_point_energy_meV_per_atom": 32.9, "vibrational_free_energy_meV_per_atom": {"50 K": 32, "100 K": 28, "200 K": 9, "298 K": -21, "600 K": -155, "1000 K": -392}, "vibrational_entropy_J_per_K_mol_atoms": {"50 K": 4.2, "100 K": 11.7, "200 K": 24.6, "298 K": 33.5, "600 K": 50.3, "1000 K": 62.9}, "isochoric_heat_capacity_J_per_K_mol_atoms": {"50 K": 7.0, "100 K": 15.0, "200 K": 21.4, "298 K": 23.2, "600 K": 24.5, "1000 K": 24.8}, "isochoric_specific_heat_at_298_K_J_per_g_K": 0.414, "mean_on_site_force_constant_N_per_m": {"Ag": 84, "Sr": 65, "Sc": 114, "S": 100}, "rms_displacement_along_one_axis_at_298_K_Å": {"Ag": 0.154, "Sr": 0.109, "Sc": 0.092, "S": 0.1}, "rms_displacement_along_one_axis_at_0_K_Å": {"Ag": 0.05, "Sr": 0.046, "Sc": 0.048, "S": 0.053}, "rms_displacement_by_axis_at_298_K_Å": {"Ag": {"a": 0.188, "b": 0.15, "c": 0.114}, "Sr": {"a": 0.111, "b": 0.089, "c": 0.114}, "Sc": {"a": 0.094, "b": 0.089, "c": 0.094}, "S": {"a": 0.11, "b": 0.093, "c": 0.096}}}, "structure": {"cell": {"a": 7.842, "b": 3.927, "c": 8.855, "beta": 106.18}, "sites": [["Ag", "2e", 0.1014, 0.25, 0.091], ["Sr", "2e", 0.2164, 0.25, 0.7491], ["Sc", "2e", 0.6764, 0.25, 0.6573], ["S", "2e", 0.1045, 0.25, 0.3717], ["S", "2e", 0.5519, 0.25, 0.3556], ["S", "2e", 0.7226, 0.25, 0.9664]], "relaxed_in": "r²SCAN", "starting_structure": "a calculated one from the Alexandria database"}, "ground_state": {"method": "r²SCAN", "program": "dft", "energy_above_hull_meV_per_atom": 45, "magnetic_order": "none"}, "notes_on_the_results": {"notes": ["The zone's boundary is listed only where a wave doubles the cell. The softest mode there has 89% of its kinetic energy on Ag. Ag moves furthest.", "The spectrum has no gap wider than 6 cm⁻¹."]}, "run_times": {"this_property": ["r²SCAN single point, 25 runs (12 atoms, 96 k-points): 23 to 46 s each on 4 vCPUs (AMD EPYC), summing to 16 min.", "r²SCAN single point, 72 runs (24 atoms, 48 k-points): 18 to 33 s each on 16 vCPUs (AMD EPYC), summing to 27 min.", "r²SCAN DFPT permittivity and Born charges with their ground state (12 atoms, 80 k-points, further k-points of its own for the field's response): 40 s on 16 vCPUs (AMD EPYC).", "phonopy, phonon spectrum and thermal properties from given force constants (12 atoms): 3 s on 4 vCPUs (AMD EPYC).", "phonopy, phonon density of states from given force constants (12 atoms): 2 s on 4 vCPUs (AMD EPYC).", "phonopy, phonon dispersion from given force constants (12 atoms): 2 s on 4 vCPUs (AMD EPYC).", "Together these used 8.4 vCPU-hours."]}}